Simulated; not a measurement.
{"formula": "Y5PdTe4", "space_group": "I4/m", "property": "magnetic moments under pressure", "method": {"name": "r²SCAN+rVV10, from cells of slightly less and more volume with the shape and atoms relaxed, at 0 K", "program": "dft", "known_error": "In our tests of r²SCAN on three strongly magnetic metals, the net moment's fall with pressure was within 12% of the measured one in two of them, but three times too small in YFe₂, and in 29 crystals whose d ln m/d ln V was 1 or more, another meta-GGA found no magnetic order in half, and typically differed by a factor of two in the rest."}, "notes": ["The values leave out spin–orbit coupling."], "caution": "The crystal's structure or ground state is in some doubt; see the notes after the results.", "values": {"log_moment_slope_with_log_volume": 4.56, "hydrostatic_bulk_modulus_GPa": 61.0}, "structure": {"cell": {"a": 9.617, "c": 6.128}, "sites": [["Y", "2a", 0, 0, 0], ["Y", "8h", 0.2294, 0.4043, 0], ["Pd", "2b", 0, 0, 0.5], ["Te", "8h", 0.0889, 0.6923, 0]], "relaxed_in": "r²SCAN+rVV10", "starting_structure": "a calculated one from the Alexandria database"}, "ground_state": {"method": "r²SCAN+rVV10", "program": "dft", "energy_above_hull_meV_per_atom": 30, "magnetic_order": "ferromagnetic", "kind_of_order_is_decided_in_this_method": false}, "notes_on_the_results": {"notes": ["With 2% less and more volume (steps of 0.02 in ln V), and the shape and atoms relaxed, in the same magnetic order, the pressure changes by +1.28 and −1.16 GPa, which is a bulk modulus of 61.0 GPa. Each 1% of volume changes a by 0.36% and c by 0.29%.", "The integral of the spin density's size, which is 0.07 μB per atom, changes by −7.18% when squeezed and by +11.07% when stretched, so d ln m/d ln V is 4.56. The net moment changes by −0.039 and +0.062 μB per formula unit.", "The remaining notes are on the crystal's structure and ground state.", "The magnetic order is undecided, since the lowest states are too close to rank with confidence. DFT often gives a metal weak moments that the real one lacks, so this one's may not be real."]}, "run_times": {"this_property": ["r²SCAN+rVV10 relaxation in a fixed cell, 5 runs (10 atoms, 320 k-points, spin-polarised): from 26 s (1 step) to 1.7 min (4 steps) on 16 vCPUs (Intel Xeon), summing to 4.0 min."]}}